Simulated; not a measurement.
{"formula": "Ba2CuHgO4", "space_group": "P4/mmm", "property": "lattice thermal conductivity", "of": {"temperature_K": 300}, "method": {"name": "the phonons' Boltzmann equation with three-phonon, four-phonon and isotope scattering but none by spins, and wave-like tunnelling between branches, on forces from r²SCAN", "program": "The DFT code, phono3py 4.13 and FourPhonon 1.3, with our own scripts for the force constants", "known_error": "In our test of r²SCAN near 300 K on 44 crystals that are bonded in three dimensions, it lay typically 13% above single crystals' measured values and 50% above polycrystals', and one in ten was off by a factor of 2. None of those was a metal or a magnet, or held hydrogen."}, "notes": ["The crystal is taken as perfectly ordered, and any mixing of its elements on one kind of site, as in a solid solution, would usually lower the conductivity, and greatly if their masses differ widely.", "The conductivity is a mean over directions, for the perfect lattice as it is at 0 K, whether or not that survives to this temperature.", "The force constants were fitted to the forces in 48 randomly displaced supercells, with Born charges found by perturbation theory with PBEsol+U, on the crystal as relaxed in that, with a U of 7 eV on Cu.", "The forces are those of the antiferromagnetic state that was calculated, at 0 K. Heat that the spins carry is left out, and so is their scattering of phonons. That scattering would lower the lattice's part, above all where the spins are disordered. In our test at 300 K, MnF₂, MnO and MnTe, and NiO and Fe₂O₃ with a U, came out at 0.7 to 1.4 times their measured conductivities, but Cr₂O₃ at 3.4 times.", "The strongest bonds set the cubic forces' share, which says little of a loosely held atom.", "The carriers' medians are weighted by the heat that each mode carries, and that of the free path needn't be the product of the other two. These medians follow whichever modes still carry the heat, so more scattering can raise them.", "Branches are counted from the lowest at each wavevector.", "The phonons' mesh has 1,125 wavevectors, and a listed mode's share of the heat is that of all its equivalent wavevectors together. The modes nearest Γ also stand for the longer waves that the mesh misses, so their shares, and those of the lowest frequencies, depend on the mesh.", "Tunnelling between branches is in the conductivity, and is left out of the shares of the heat and of the medians.", "The heat capacity and the diffusivity too are the vibrations' alone.", "Wavevectors q are in the reciprocal axes of the conventional cell.", "The values leave out spin–orbit coupling.", "The remaining notes are on the crystal's structure and ground state.", "r²SCAN can choose the wrong magnetic order, or give one to a crystal that really has none."], "caution": "Some of these results are doubtful; see the notes after them.", "structure": {"cell": {"a": 3.888, "c": 9.632}, "sites": [["Ba", "2g", 0, 0, 0.196], ["Cu", "1c", 0.5, 0.5, 0], ["Hg", "1d", 0.5, 0.5, 0.5], ["O", "2f", 0, 0.5, 0], ["O", "2h", 0.5, 0.5, 0.2948]], "relaxed_in": "r²SCAN", "starting_structure": "a calculated one from the Materials Project"}, "values": {"conductivity_W_per_m_K": 3.7, "conductivity_by_axis_W_per_m_K": {"a": 4.2, "b": 4.2, "c": 2.7}, "isotopically_pure_conductivity_W_per_m_K": 3.7, "conductivity_in_100_nm_grains_W_per_m_K": 2.5, "conductivity_by_axis_within_one_100_nm_grain_W_per_m_K": {"a": 3.0, "b": 3.0, "c": 1.5}, "frequency_below_which_heat_is_carried_in_100_nm_grains_cm-1": {"50%": 77, "90%": 281}, "percent_of_heat_by_the_lowest_three_branches_in_100_nm_grains": 41, "lattice_thermal_diffusivity_mm2_per_s": 1.9, "isochoric_heat_capacity_MJ_per_m3_K": 1.99, "heat_carriers": {"median_free_path_nm": 26, "median_speed_km_per_s": 2.1, "median_lifetime_ps": 14, "percent_of_heat_capacity_that_carries_half_the_heat": 1.1}, "frequency_below_which_heat_is_carried_cm-1": {"50%": 38, "90%": 246}, "percent_of_heat_by_frequency_cm-1": {"0 to 50": 57, "50 to 100": 16, "100 to 150": 4, "150 to 200": 7, "200 to 250": 7, "250 to 300": 4, "300 to 350": 1, "over 350": 5}, "percent_of_heat_by_branch": {"1": 26, "2": 18, "3": 15, "4": 4, "5": 6, "6": 2, "7 to 24": 29}, "modes_that_carry_the_most_heat": [{"branch": 3, "at": "q = (1/15, 0, 1/5)", "equivalent_wavevectors": 8, "frequency_cm-1": 32, "speed_km_per_s": 3.5, "lifetime_ps": 33, "percent_of_heat": 3.7}, {"branch": 1, "at": "q = (1/15, 0, 0)", "equivalent_wavevectors": 4, "frequency_cm-1": 8, "speed_km_per_s": 1.6, "lifetime_ps": 310, "percent_of_heat": 3.7}, {"branch": 2, "at": "q = (1/15, 0, 1/5)", "equivalent_wavevectors": 8, "frequency_cm-1": 21, "speed_km_per_s": 2.2, "lifetime_ps": 70, "percent_of_heat": 3.2}, {"branch": 1, "at": "q = (1/15, 0, 1/5)", "equivalent_wavevectors": 8, "frequency_cm-1": 18, "speed_km_per_s": 2.3, "lifetime_ps": 58, "percent_of_heat": 2.8}, {"branch": 3, "at": "q = (1/15, 0, 0)", "equivalent_wavevectors": 4, "frequency_cm-1": 24, "speed_km_per_s": 3.8, "lifetime_ps": 39, "percent_of_heat": 2.6}, {"branch": 3, "at": "q = (0, 0, 1/5)", "equivalent_wavevectors": 2, "frequency_cm-1": 27, "speed_km_per_s": 3.8, "lifetime_ps": 58, "percent_of_heat": 2.5}, {"branch": 2, "at": "q = (1/15, 0, 2/5)", "equivalent_wavevectors": 8, "frequency_cm-1": 31, "speed_km_per_s": 2.9, "lifetime_ps": 39, "percent_of_heat": 2.3}, {"branch": 1, "at": "q = (1/15, 1/15, 1/5)", "equivalent_wavevectors": 8, "frequency_cm-1": 23, "speed_km_per_s": 2.3, "lifetime_ps": 53, "percent_of_heat": 2.2}], "heat_capacity_weighted_anharmonic_linewidth_percent_of_frequency": 3.5, "cubic_forces_at_classical_thermal_displacements_percent_of_harmonic": 23, "four_phonon_percent_of_heat_carrying_phonons_scattering": 10, "tunnelling_percent_of_conductivity": 4}, "ground_state": {"method": "r²SCAN", "program": "dft", "energy_above_hull_meV_per_atom": 0, "magnetic_order": "antiferromagnetic"}, "notes_on_the_results": {"notes": ["The conductivity would be 12% higher without four-phonon scattering, and 1% lower in the relaxation-time approximation.", "Our own correction for the longest sound waves, which phono3py's mesh samples poorly, gives 12% of the conductivity.", "The grains' walls are taken to scatter every phonon. The conductivity in grains includes 0.16 W/(m K) of tunnelling, which was calculated again with the walls' scattering added to the modes' widths. The values by axis within one grain include tunnelling.", "Tunnelling isn't calculated again for the mean values without four-phonon scattering and with one isotope of each element, but is held at 0.16 W/(m K).", "By the fitted force constants, the lowest optical mode at Γ is 59 cm⁻¹, moving the atoms mostly perpendicular to c, with 62% of its kinetic energy on Hg and 27% on Ba; and the lowest mode of the waves that double the cell, at Z, is 19 cm⁻¹, moving the atoms mostly perpendicular to c, with 69% of its kinetic energy on Ba, 16% on Cu and 15% on O. Under 40 cm⁻¹ the fit can be off by tens of cm⁻¹, and can hide a weak instability. A mode can be low because its atoms are heavy, so these shares needn't show which atom is held most loosely.", "A separate calculation of its harmonic spectrum, by frozen waves, found no imaginary mode at its own wavevectors.", "The remaining notes are on the crystal's structure and ground state.", "Without a U, the gap in r²SCAN of a compound with moments on an open d shell can be several times too narrow."]}, "run_times": {"this_property": ["Drawing of randomly displaced supercells: 1 s on 4 vCPUs (AMD EPYC).", "r²SCAN single point, 52 runs (spin-polarised): from 20 s (80 atoms, 3 k-points) to 87 s (64 atoms, 12 k-points) on 16 vCPUs, summing to 31 min.", "PBEsol+U single point, 6 runs (16 atoms, spin-polarised): from 8 s (25 k-points, light settings) to 21 s (200 k-points) on 4 vCPUs (AMD EPYC), summing to 76 s.", "PBEsol+U search for the lowest filling of the orbitals, 2 runs (16 atoms, 9 k-points, spin-polarised, light settings): 5 to 6 s each on 4 vCPUs (AMD EPYC).", "PBEsol+U relaxation (16 atoms, 64 k-points, spin-polarised, 6 steps): 11 s on 16 vCPUs (AMD EPYC).", "PBEsol+U single point with band energies, 2 runs (16 atoms, 147 k-points, spin-polarised): 11 s (bands at 28 k-points) and 17 s (bands at 60 k-points) on 16 vCPUs (AMD EPYC).", "PBEsol+U single point with band energies (16 atoms, 147 k-points, bands at 10 k-points, spin-polarised): 21 s on 4 vCPUs (AMD EPYC).", "PBEsol+U DFPT permittivity and Born charges with their ground state (16 atoms, 72 k-points, further k-points of its own for the field's response, spin-polarised): 56 s on 16 vCPUs (AMD EPYC).", "phono3py and FourPhonon, phonon Boltzmann transport with three-phonon scattering and randomly sampled four-phonon processes, after a fit of force constants to given forces (8 atoms, 1,125 three-phonon q-points): 2.1 min on 16 vCPUs (AMD EPYC).", "Together these used 9.3 vCPU-hours."]}}